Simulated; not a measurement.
{"formula": "CaCrC", "space_group": "P4/nmm", "property": "relaxed structure and formation energy", "method": {"name": "r²SCAN+rVV10", "program": "dft", "known_error": "On layered crystals in our tests, it missed measured formation enthalpies by 0.08 eV per atom and volumes by 1.9% on average. Its competing phases and elements may have used any of our builds. Put on one zero, their energies agreed within 0.13 meV per atom in nine of ten, but about one magnetic run in fifty ended in another state."}, "notes": ["A learned potential took the relaxation's first steps, and DFT finished it. No distortion of lower symmetry was looked for, except any that an order of spins or orbitals brings, so the crystal may be unstable against one.", "The hull is built from a list of measured and predicted phases of these elements, in the same method. Most of those were relaxed by a learned potential and then loosely by DFT, which in a few left the potential's cell as it was.", "In our tests the cohesive energies of 22 transition metals missed by 0.4 eV per atom on average, and a compound carries its elements' errors in proportion.", "The states at the Fermi level are averaged over about 0.1 eV.", "Our list of phases has no other structure of this formula, so none was compared.", "r²SCAN puts the magnetic metals Cr, Fe and Co too low in energy beside many of their compounds, so one that has been made can seem unstable, most of all where that element is among its competing phases. In our tests, the formation energies of CoSb, Co₂P, Zr₂Co, HfCo₂, FeGe, FeSi and Cr₃Si lay about 0.1 to 0.2 eV per atom above measured ones, but those of Pt's alloys with Cr or Fe (CrPt₃, FePt, FePt₃ and Fe₃Pt) lay about as far below.", "r²SCAN+rVV10 can give a metal moments that are too large, or that the real one lacks, and can choose the wrong order."], "values": {"formation_energy_eV_per_atom": -0.04, "energy_above_hull_meV_per_atom": 125, "cohesive_energy_eV_per_atom": 4.6, "band_gap_eV": 0.0, "states_at_fermi_level_per_eV_per_atom": 0.44, "unenhanced_sommerfeld_coefficient_mJ_per_K2_per_mol_of_atoms": 1.04, "density_g_per_cm3": 3.57, "volume_Å3_per_atom": 16.15, "magnetic_order": "antiferromagnetic", "kind_of_order_is_decided_in_this_method": true, "net_moment_μB_per_formula_unit": 0.0, "dimensions_of_bonding": 2, "is_polar": false, "nearest_neighbours_Å": {"Cr–C": 2.06, "Ca–C": 2.73}, "neighbours": {"Ca": "4 C at 2.73 Å and 4 Cr at 3.06 Å", "Cr": "4 C at 2.06 Å, 4 Cr at 2.37 Å and 4 Ca at 3.06 Å [CrC₄ tetrahedron]", "C": "4 Cr at 2.06 Å and 4 Ca at 2.73 Å"}, "shortest_distances_of_other_pairs_Å": {"Ca–Ca": 3.35}, "lowest_mixture_of_other_formulas": [{"formula": "Ca2C3", "space_group": "C2/m", "share_of_atoms": 0.556, "formation_energy_eV_per_atom": -0.296, "structure_is_from": "our own calculations"}, {"formula": "Cr", "share_of_atoms": 0.333}, {"formula": "Ca", "share_of_atoms": 0.111}], "energy_above_that_mixture_meV_per_atom": 125}, "structure": {"origin_choice": 2, "cell": {"a": 3.35, "c": 8.635}, "sites": [["Ca", "2c", 0.25, 0.25, 0.2967], ["Cr", "2a", 0.75, 0.25, 0], ["C", "2c", 0.25, 0.25, 0.8607]], "relaxed_in": "r²SCAN+rVV10", "before_relaxation": {"source": "a calculated one from the Alexandria database", "space_group": "P4/nmm", "origin_choice": 2, "cell": {"a": 3.321, "c": 8.744}, "sites": [["Ca", "2c", 0.25, 0.25, 0.2974], ["Cr", "2a", 0.75, 0.25, 0], ["C", "2c", 0.25, 0.25, 0.8552]]}}, "notes_on_the_results": {"notes": ["Through its 4 C, Ca shares edges with 4 Ca and 4 Cr, and corners with 4 Ca (Ca–C–Ca 120°) and 8 Cr. Through its 4 C, Cr shares edges with 4 Ca and 4 Cr, and corners with 8 Ca and 4 Cr (Cr–C–Cr 109°).", "The strongest bonds, judged by their lengths, form layers, and the shortest contact between those is Ca–Ca at 4.24 Å.", "The formation energy is relative to fcc Ca, antiferromagnetic bcc Cr and graphite."]}, "run_times": {"relaxation_and_ground_state": ["The learned potential PET-OMat, first guess at the structure, which DFT may not use (6 atoms): 9 s on 4 vCPUs (Intel Xeon).", "r²SCAN+rVV10 single point, 10 runs (6 atoms): from 4 s (100 k-points, spin-polarised) to 15 s (384 k-points, spin-polarised, light settings) on 4 vCPUs, summing to 90 s.", "r²SCAN+rVV10 single point, 12 runs (spin-polarised, light settings): from 7 s (12 atoms, 256 k-points) to 14 s (24 atoms, 144 k-points) on 16 vCPUs, summing to 1.9 min.", "r²SCAN+rVV10 relaxation, 11 runs (spin-polarised): from 9 s (6 atoms, 384 k-points, 6 steps) to 42 s (12 atoms, 192 k-points, 10 steps) on 16 vCPUs, summing to 3.9 min.", "r²SCAN+rVV10 relaxation (6 atoms, 384 k-points, 10 steps): 11 s on 4 vCPUs (AMD EPYC).", "r²SCAN+rVV10 single point with band energies (12 atoms, 484 k-points, bands at 141 k-points, spin-polarised): 23 s on 16 vCPUs (AMD EPYC).", "Together these used 1.8 vCPU-hours."]}}